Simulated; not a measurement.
{"formula": "Hf2N2Se", "space_group": "P6_3/mmc", "property": "point defect", "of": {"defect": "interstitial Hf"}, "method": {"name": "r²SCAN supercell at one k-point, searched from several starting structures in PBEsol, corrected for its size, and set against HSE06's band edges", "program": "VASP 6.6.1, with our DFT code for the band edges and the permittivity, and pydefect 0.10.1 for the correction"}, "notes": ["Charges from +4 to 0 were calculated, in a supercell of 70 atoms whose images lie 9.6 Å apart. There, at one mean-value k-point, away from Γ, VASP relaxed 15 defect structures with PBEsol, and then, with r²SCAN, the best at each charge that the defect held. A relaxation stops, often at its first step in the second functional, once it is predicted to gain under 4 meV more in the first or 8 meV in the second, and that gain is counted. One that runs out of steps may have up to 50 meV left. The size correction (after Kumagai and Oba) uses a static permittivity of 18 to 28 by axis.", "N₂ is taken as no richer than at 1000 K and 1 bar, and all else is at 0 K."], "caution": "Some of these results are doubtful; see the notes after them.", "values": {"host_band_gap_eV": 1.47, "stable_charges": [4, 3, 2, 1], "further_charges_may_be_stable": true, "transition_levels": [{"charges": "+4/+3", "above_valence_band_eV": 0.57, "below_conduction_band_eV": 0.9}, {"charges": "+3/+2", "above_valence_band_eV": 0.91, "below_conduction_band_eV": 0.56}, {"charges": "+2/+1", "above_valence_band_eV": null, "below_conduction_band_eV": null}], "formation_energy_with_fermi_level_at_valence_band_top_eV": {"+4": 1.41, "+3": 1.98, "+2": 2.89, "+1": null}, "formation_energy_with_fermi_level_in_mid_gap_eV": 4.18, "growth_for_these_energies": {"favours_the_defect": "most", "chemical_potentials_from_elements_at_0_K_eV": {"Hf": -1.05}, "in_equilibrium_with": ["solid HfSe₂ from the Materials Project", "solid HfN from OQMD"]}, "opposite_growth": {"chemical_potentials_from_elements_at_0_K_eV": {"Hf": -3.39}, "in_equilibrium_with": ["N₂ gas at 1000 K and 1 bar", "solid HfSe₂ from the Materials Project"], "adds_to_formation_energy_eV": 2.33}, "unpaired_electrons": {"+4": 0, "+3": 1, "+2": null}, "capture_of_a_carrier": {"charge_before": 4, "captures": "electron", "zero_phonon_line_eV": 0.9, "relaxation_energy_eV": 0.33, "mean_phonon_energy_meV": 48, "huang_rhys_factor": 6.9, "classical_barrier_to_nonradiative_capture_eV": 0.25, "emission_peak_if_radiative_eV": 0.57, "emission_width_at_300_K_eV": 0.35}}, "structure": {"cell": {"a": 3.616, "c": 13.185}, "sites": [["Hf", "4f", "1/3", "2/3", 0.0981], ["N", "4f", "1/3", "2/3", 0.5659], ["Se", "2b", 0, 0, 0.25]], "relaxed_in": "r²SCAN", "starting_structure": "a calculated one from the Open Quantum Materials Database"}, "ground_state": {"method": "r²SCAN", "program": "our DFT code", "energy_above_hull_meV_per_atom": 0, "magnetic_order": "none"}, "notes_on_the_results": {"notes": ["Aligned by the mean electrostatic potential, HSE06's valence-band top lies 0.32 eV below r²SCAN's, and its conduction-band bottom 0.20 eV above r²SCAN's, whose gap is 0.95 eV with the supercell's settings. These values leave out spin–orbit coupling, which narrows the ground state's gap by 0.04 eV. Unless it is said below, a deep level stays put while those edges move, so its depth changes by that edge's shift.", "The level (+2/+1) isn't given: a further electron may well be held like the one before it, but this method can't show how deeply. Whatever that state's energy, the charges +2 and 0 cross 1.42 eV above the valence-band top and 0.04 eV below the conduction-band bottom.", "At a charge of +4, it has 2 N at 2.15 Å and 3 Se at 2.41 Å. At a charge of +3, with one unpaired electron and 44% of the atoms' spin on one Hf, it has 2 N at 2.23 Å and 3 Se at 2.39 to 2.45 Å. At a charge of +2, with two unpaired electrons and 42% of the atoms' spin on one Hf, it has 2 N at 2.28 Å and 3 Se at 2.39 to 2.42 Å. At a charge of 0, it has 6 N at 2.23 Å and 6 Hf at 2.69 Å.", "From its element at 0 K, whatever else that would form, it costs 1.05 eV less.", "At a charge of +4 the defect can capture an electron from the conduction-band bottom, which frees 0.90 eV. The atoms then move, by 2.1 amu^½ Å in mass-weighted distance, and give 0.33 eV to phonons, so the emission peaks at 0.57 eV. Of that relaxation, 0.09 eV is the correction for the cell's size, mostly for the ions' polarisation beyond it. The motion and its forces are only those within the cell. By the forces that set off that motion, the phonons' mean energy is 48 meV, and so the Huang–Rhys factor is 6.9. That makes the band 0.30 eV wide at half its height in the cold, and 0.35 eV at 300 K. The two states' parabolas cross 0.25 eV up, which is the classical barrier to capture without light. Any error in HSE06's gap passes into these energies. Stiff modes rule the phonons' mean energy, so the Huang–Rhys factor is a lower bound. In our tests in GaN, this method's emission peaks were 0.15 to 0.9 eV too low.", "Where Hf has a partly filled d or f shell, its levels are less sure, since r²SCAN misplaces such a shell. The spin isn't settled, since with no unpaired electrons the charge of +2 lies only about 0.08 eV higher than with two. No run was made at a negative charge, since the search stops where PBEsol shows no level of the defect's own for more electrons, so such a state isn't ruled out.", "These further numbers aren't settled. By r²SCAN's own states, at +4, +3, +2, +1 and 0, (+2/+1) lies 0.23 eV inside the conduction band.", "Whether a charge more negative than +1 is stable isn't known, since that turns on an energy that this method can't give.", "These numbers aren't settled, and are only for information. With the Fermi level at the valence-band top, the formation energy came out at 4.31 eV or less at a charge of +1 and 5.74 eV at 0. A bound isn't a run's energy, but that of the next charge with a weakly bound carrier added.", "The size correction reaches 2.0 eV, so the energy at a charge of +4 is less sure. Each charge's spin was chosen at a k-point that splits degenerate levels, and in PBEsol unless another came close there, so a higher one may be the true one. Only its likeliest places were calculated, so a lower one may have been missed. Only the nearest neighbours are listed, so longer bonds may be left out.", "The remaining notes are on the crystal's structure and ground state.", "An estimate puts this formula's other structure higher. It rests on a stored DFT result in VASP's r²SCAN+rVV10, shifted by a fit to the scale of our DFT code's r²SCAN. Only the shift depends on a structure that a learned potential relaxed.", "At its size, the gap in r²SCAN is typically 20 to 40% too narrow, by our tests, and can be under half the real one."], "on_the_method": {"known_error": "This sort of defect wasn't checked systematically, but donors' levels deeper than 0.1 eV were 0.4 eV from measured ones on average, and anion vacancies' 0.6 eV; formation energies were 0.5 eV off for Schottky and Frenkel pairs, nearly all in halides, and a like calculation of neutral oxygen vacancies was 0.8 eV off."}}, "run_times": {"this_property": ["Our DFT code, r²SCAN single point (10 atoms, 98 k-points): 5 s on 4 vCPUs (AMD EPYC).", "Our DFT code, HSE06 single point with band energies (10 atoms, 128 k-points, bands at 1 k-point): 47 s on 16 vCPUs (AMD EPYC).", "Our DFT code, r²SCAN single point with band energies (10 atoms, 192 k-points, bands at 4 k-points): 5 s on 4 vCPUs (AMD EPYC).", "Our DFT code, r²SCAN DFPT Γ-point phonons, permittivity and Born charges with their ground state (10 atoms, 128 k-points, further k-points of its own for the field's response): 25 s on 16 vCPUs (AMD EPYC).", "pydefect, finite-size charge corrections, 19 runs: 2 to 3 s each on 4 vCPUs, summing to 49 s.", "Its runs, timed or not, include those on the perfect crystal, and any on an element, but not those behind its hull of competing phases."]}}